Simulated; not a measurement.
{"series": "Capture at the levels of Tc_Sn in rutile SnO₂", "what_changes": "the charge", "about": "These values are gathered from the members' own records, and the series may have further members that aren't given here. A pair of members is compared in the methods that have both. The methods disagree on it if two put it in opposite orders, each by more than any stated margin, and it's otherwise too close to tell if one is within that margin. Signs are counted likewise. A percentage is null where the mean size is within the margin. Agreement between methods doesn't show that they're right.", "quantities": [{"quantity": "the level above the valence band, in eV", "methods_and_checks": ["DFT, in supercells of 120 to 224 sites, with the screened hybrid HSE06, r²SCAN with 1/ε∞ of exact exchange (DD-r²SCAN), the middle-range hybrid HISS and plain r²SCAN. Each has its own band edges and its own curves, along the line between the two charges' minima. A small v is a vacancy. HSE06's levels passed their lab check, missing 55 measured ones, mostly in Si, Ge and GaN, by 0.13 eV on average (10% of the gap), while HISS's and r²SCAN's failed it. HSE06's differences within a host missed by 0.14 eV, nearly their own mean size, its only three in oxides were about 0.4 eV too shallow, and no gate oxide or silicon nitride was checked."], "members": [{"member": "(+2/+1)", "HSE06": 0.85, "DD-r²SCAN": 1.12, "r²SCAN": 0.32}, {"member": "(+1/0)", "HSE06": 1.51, "DD-r²SCAN": 1.77, "HISS": 1.7, "r²SCAN": 0.97}]}, {"quantity": "the mean of the two charges' relaxation energies, in eV", "methods_and_checks": ["DFT, in supercells of 120 to 224 sites, with the screened hybrid HSE06, r²SCAN with 1/ε∞ of exact exchange (DD-r²SCAN), the middle-range hybrid HISS and plain r²SCAN. Each has its own band edges and its own curves, along the line between the two charges' minima. A small v is a vacancy. These missed their lab check: 20 in HSE06, mostly in GaN, were too large by 0.17 eV on average (53% of their mean), as an offset and not a factor, though changes within a host were good to 28%."], "members": [{"member": "(+2/+1)", "HSE06": 0.78, "DD-r²SCAN": 0.83, "HISS": 0.89, "r²SCAN": 0.66}, {"member": "(+1/0)", "HSE06": 0.86, "DD-r²SCAN": 0.91, "HISS": 0.98, "r²SCAN": 0.74}], "agreement": {"margin": 0.03, "all methods": {"on_each_member's_sign": {"disagree": 0}, "on_each_pair's_order": {"disagree": 0}}, "DD-r²SCAN against HSE06": {"on_each_member's_sign": {"disagree": 0}, "on_each_pair's_order": {"disagree": 0}, "mean_difference": 0.05, "mean_absolute_difference_as_percent_of_the_mean_size": 6.1, "mean_absolute_difference_in_changes_between_members_as_percent_of_their_mean_size": 0.0}, "HISS against HSE06": {"on_each_member's_sign": {"disagree": 0}, "on_each_pair's_order": {"disagree": 0}, "mean_difference": 0.115, "mean_absolute_difference_as_percent_of_the_mean_size": 14.0, "mean_absolute_difference_in_changes_between_members_as_percent_of_their_mean_size": 12.5}, "r²SCAN against HSE06": {"on_each_member's_sign": {"disagree": 0}, "on_each_pair's_order": {"disagree": 0}, "mean_difference": -0.12, "mean_absolute_difference_as_percent_of_the_mean_size": 14.6, "mean_absolute_difference_in_changes_between_members_as_percent_of_their_mean_size": 0.0}}}, {"quantity": "the classical barrier to capturing an electron, in eV, where the level is in the gap and the curves give one under 2.5", "methods_and_checks": ["DFT, in supercells of 120 to 224 sites, with the screened hybrid HSE06, r²SCAN with 1/ε∞ of exact exchange (DD-r²SCAN), the middle-range hybrid HISS and plain r²SCAN. Each has its own band edges and its own curves, along the line between the two charges' minima. A small v is a vacancy. These missed their lab check: half of 16 in HSE06 were 0.12 to 2.3 eV where the measured activation energy is under 0.09, so a high one doesn't show that the real capture is slow."], "members": [{"member": "(+2/+1)"}, {"member": "(+1/0)", "HSE06": 0.06, "r²SCAN": 0.0}]}, {"quantity": "the classical barrier to capturing a hole, in eV, where the level is in the gap and the curves give one under 2.5", "methods_and_checks": ["DFT, in supercells of 120 to 224 sites, with the screened hybrid HSE06, r²SCAN with 1/ε∞ of exact exchange (DD-r²SCAN), the middle-range hybrid HISS and plain r²SCAN. Each has its own band edges and its own curves, along the line between the two charges' minima. A small v is a vacancy. These missed their lab check: half of 16 in HSE06 were 0.12 to 2.3 eV where the measured activation energy is under 0.09, so a high one doesn't show that the real capture is slow."], "members": [{"member": "(+2/+1)", "HSE06": 0.0, "DD-r²SCAN": 0.03, "HISS": 0.0, "r²SCAN": 0.04}, {"member": "(+1/0)", "note": "DD-r²SCAN's and HISS's rest on an extended curve.", "r²SCAN": 0.02}]}]}